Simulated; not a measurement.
{"formula": "Ba2ZrS4", "space_group": "I4/mmm", "property": "a U for most anions' p and metals' d shells, and the gap", "method": {"name": "ACBN0, starting from the crystal as relaxed in r²SCAN+rVV10", "program": "Octopus 16.4; Quantum ESPRESSO 7.5", "run_in": "PBEsol+U by ACBN0", "as_run": ["Octopus calculated a U, less its J, for each shell below, from its own orbitals and occupations by ACBN0, self-consistently in PBEsol, without spin or spin–orbit coupling and with no atom moved."], "by_quantity": ["band gap: PBEsol with ACBN0's U's"], "in_general": "ACBN0 gives most anions' p shells and most metals' filled or filling d shells a U, from their Hartree–Fock energy, self-consistently in PBEsol without spin–orbit coupling. Its orbitals aren't orthogonalised, which can change gaps by 1 eV. A magnet starts from its ground state's order, and its orbitals' states aren't searched. On 67 crystals, four magnetic, our tests missed measured gaps by 0.5 eV on average, and by up to 2.4. Octopus calculates the U's and the bands, and Quantum ESPRESSO checks the gap with the same U's. Our own scripts read the gaps from them."}, "notes": ["Octopus calculated a U, less its J, for each shell below, from its own orbitals and occupations by ACBN0, self-consistently in PBEsol, without spin or spin–orbit coupling and with no atom moved.", "The band edges were sought on the k-mesh, and at the ground state's own edges and nearest valleys."], "structure": {"cell": {"a": 4.959, "c": 15.761}, "sites": [["Ba", "4e", 0, 0, 0.3582], ["Zr", "2a", 0, 0, 0], ["S", "4c", 0, 0.5, 0], ["S", "4e", 0, 0, 0.1636]], "relaxed_in": "r²SCAN+rVV10", "starting_structure": "a calculated one from the Materials Project"}, "values": {"band_gap_by_ACBN0_in_eV": 1.38, "mean_U_of_the_most_electronegative_anion's_p_shell_by_ACBN0_in_eV": 4.7}, "notes_on_the_results": {"notes": ["Hubbard U: Zr 4d 0.67, S1 3p 4.74 and S2 3p 4.57 eV. No other shell gets one. A state counts towards a U by its share on that shell, so the U is smaller, often by half, where the shell's band mixes with another.", "Band gap: those U's give 1.38 eV (Quantum ESPRESSO, which checks it, gives 1.41 eV). It is indirect, and the least direct one is 1.47 eV. In plain PBEsol, on the same structure, the gap is 0.48 eV."]}, "run_times": {"this_calculation": ["Octopus, PBEsol ACBN0 self-consistent DFT+U ground state with a second run without U (7 atoms, 16 k-points, 42×52×30 real-space grid): 8.6 min on 16 vCPUs (Intel Xeon)."]}}